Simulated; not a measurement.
{"property": "migration barrier of a dopant or an impurity", "host": "AlN", "host_structure": "wurtzite", "guest": "Fe", "defect": "interstitial Fe", "charge": 0, "unpaired_electrons": 2, "choice_of_charge": "A rough first look in r²SCAN tried the charges +3, +2, +1 and 0. This one was taken as the lowest of those over part of the gap. It needn't be the stable one at a given Fermi level.", "definition": "The highest point of the lowest path that was found on which the guest can travel without end in at least one direction, counted from the defect's lowest form (a form is a relaxed local minimum), at a fixed charge and spin. As for diffusion in equilibrium, the path needn't pass through that form, though a guest that starts there has to get out of it first. The guest may take a host atom's site while that atom stays beside it (within 3.3 Å for the lowest form, unless the path has a lower one, and about 4.7 Å on the way, or 0.3 Å more in the larger cell). It leaves out the energy to form the defect, and any trapping at others.", "method": "Plane-wave PAW DFT in our DFT code, on the host's r²SCAN lattice, with the supercell fixed and all atoms free. Forms were relaxed from many starts and joined by climbing-image elastic bands, in r²SCAN at 420 eV, in 96 sites with one mean-value k-point. The search then went on from its low forms and hops in 300 sites with the Γ point. In all it took 117 relaxations and 79 bands in r²SCAN. r²SCAN's barrier is from single points on the deciding structures, at 520 eV with one mean-value k-point. HSE06's adds to each of those the change from r²SCAN to HSE06 in the 96-site cell, where both relaxed the forms and the bands. HSE06 had no search of its own. The number of unpaired electrons was held, and a path on which it changes could be lower. There is no zero-point, thermal, spin–orbit or added dispersion term.", "known_errors": "Against measured barriers of interstitials, r²SCAN missed 13 in covalent semiconductors, mostly silicon, by 0.11 eV on average (at worst 0.75 too low); 5 of H, Li and He in TiO₂, SnO₂ and In₂O₃ by 0.42 eV on average (at worst 1.15 too low); and 10 loosely measured ones, most in nitrides, by 0.43 eV on average (at worst 1.15 too low). HSE06 did about as well. None was of a halogen or in HfO₂, ZrO₂ or Al₂O₃, and a measured barrier can include trapping or be along a harder direction. The search can miss a lower form or path. A second one, with other random starts and twice the effort, moved 3 of 97 barriers by over 0.1 eV. VASP, on the same structures, came within 0.02 eV of 18 r²SCAN barriers of closed-shell defects in hosts with a gap, on average, and 0.11 at worst.", "doubts": ["Some of these results are doubtful; see the notes after them."], "migration_barrier_eV": {"r2SCAN": 1.08, "HSE06": 1.08}, "r2SCAN_barrier_is_for_travel": "within the (0 0 1) plane", "directions": {"about": "These are r²SCAN's as relaxed, and those by extent count from form A. Directions and planes are in the conventional cell, and stand for their equivalents, which together may span more dimensions than one path does. All but the lowest had a lighter search, and so are upper bounds.", "r2SCAN_barriers_by_extent_of_travel_eV": {"within the (0 0 1) plane": 1.06, "in all three dimensions": 2.14}}, "path": {"about": "Structures and energies here are r²SCAN's as relaxed, before the final single points, and energies count from form A. A letter stands for all of a form's copies by symmetry, and a hop may be taken either way. Up to five of the lowest forms are listed, with those on the path. Other atoms than those named may lie well off their sites.", "forms": {"A": {"r2SCAN_energy_eV": 0.0, "is": "Fe between the sites. Nearest to the guest are 3 N at 2.03 Å and 6 Al at 2.27 to 2.29 Å."}, "B": {"r2SCAN_energy_eV": 0.95, "is": "Fe between the sites. Nearest to the guest are 2 N at 1.81 to 1.99 Å and 2 Al at 2.12 to 2.22 Å."}, "C": {"r2SCAN_energy_eV": 1.73, "is": "Fe between the sites. Nearest to the guest are 1 N at 1.75 Å, 1 N at 2.01 Å and 2 Al at 2.06 to 2.16 Å."}, "D": {"r2SCAN_energy_eV": 1.74, "is": "Fe between the sites. Nearest to the guest are 1 N at 1.76 Å, 1 N at 1.97 Å and 2 Al at 2.05 to 2.18 Å."}}, "hops": [{"hop": 1, "between": ["B", "A"], "largest_moves": "Fe by 1.2 Å", "r2SCAN_energies_along_it_eV": [0.95, 1.06, 0.84, 0.55, 0.0], "is_the_highest": true, "its_moments_or_occupations_change_on_the_way": true}, {"hop": 2, "between": ["B", "B"], "largest_moves": "Fe by 0.8 Å", "r2SCAN_energies_along_it_eV": [0.95, 1.01, 1.03, 1.01, 0.95]}], "a_sequence_of_hops_that_repeats": [1, 2, 1], "at_the_highest_saddle": "Nearest to the guest are 2 N at 1.93 to 2.09 Å, 3 Al at 2.13 to 2.37 Å and 1 N at 2.34 Å."}, "r2SCAN_as_relaxed_by_sites_in_the_supercell_eV": {"96": 0.84, "300": 1.06, "96, for the larger cell's form and saddle": 0.84}, "structures": {"about": "The cells are the host's r²SCAN ones. The atoms are those within 4.5 Å of the guest, in Å from it, as r²SCAN relaxed them. The saddle needn't lie beside the lowest form.", "space_group": "P6_3mc (186)", "conventional_cell_ang": [[3.107, 0.0, 0.0], [-1.553, 2.69, 0.0], [0.0, 0.0, 4.978]], "supercell_ang": [[0.0, 0.0, 14.935], [15.533, 0.0, 0.0], [-7.767, 13.452, 0.0]], "lowest_form": ["Fe 0.00 0.00 0.00", "N 0.00 1.92 0.67", "N -1.66 -0.96 0.67", "N 1.66 -0.96 0.67", "Al 0.00 -1.83 1.34", "Al 1.58 0.91 1.34", "Al -1.58 0.91 1.34", "Al 1.65 -0.95 -1.28", "Al 0.00 1.90 -1.28", "Al -1.65 -0.95 -1.28", "N 0.00 -1.81 -1.80", "N 1.57 0.91 -1.80", "N -1.57 0.91 -1.80", "N 0.00 -3.60 0.71", "N 3.12 1.80 0.71", "N -3.12 1.80 0.71", "N 1.56 0.90 3.22", "N 0.00 -1.80 3.22", "N -1.56 0.90 3.22", "Al 0.00 -3.59 -1.19", "Al 3.11 1.80 -1.19", "Al -3.11 1.80 -1.19", "Al 0.00 3.63 1.29", "Al -3.15 -1.82 1.30", "Al 3.15 -1.82 1.30", "N 3.16 -1.83 -1.84", "N 0.00 3.66 -1.84", "N -3.17 -1.83 -1.84", "Al 0.00 -1.80 -3.70", "Al 1.56 0.90 -3.70", "Al -1.56 0.90 -3.70", "Al 0.00 1.80 3.78", "Al 1.56 -0.90 3.78", "Al -1.56 -0.90 3.78"], "highest_saddle": ["Fe 0.00 0.00 0.00", "N 0.31 1.02 1.61", "N -1.32 0.07 -1.62", "Al 0.27 1.21 -1.73", "Al -1.39 0.17 1.74", "N -1.32 -1.65 0.99", "Al -1.31 -1.74 -0.95", "N 1.86 0.15 -1.61", "Al 1.91 0.13 1.74", "Al 1.79 -1.64 -0.90", "N 1.83 -1.65 1.02", "Al 0.26 -2.53 1.60", "N 0.27 -2.59 -1.54", "Al -2.79 1.02 -0.87", "N -2.90 1.06 1.03", "Al 0.27 2.84 1.64", "N 0.28 3.02 -1.68", "Al 3.36 1.05 -0.91", "N 3.38 1.04 1.00", "Al -1.36 0.08 -3.49", "N -1.37 0.11 3.60", "Al 1.91 0.10 -3.49", "N 0.27 1.08 -3.87", "N -1.28 3.72 0.99", "Al -1.28 3.74 -0.91", "Al 0.27 1.04 3.92", "N 1.91 0.10 3.61", "N -2.87 -2.58 -1.52", "Al -2.86 -2.55 1.59", "N -2.82 2.82 -1.50", "N 1.81 3.73 0.98", "Al 1.83 3.76 -0.92", "Al 0.27 -2.57 -3.43", "Al -2.84 2.84 1.60", "N 0.26 -2.54 3.50", "N 0.26 -4.33 0.99", "Al 0.27 -4.36 -0.91", "N 3.36 -2.54 -1.49"]}, "notes_on_the_results": {"doubts": ["2 of the search's elastic bands or relaxations gave no result, which could hide a lower path."]}, "warnings_in_any_run_including_those_set_aside": {"cutoff_below_recommended": "The cutoff of 420 eV is below the recommended 500 eV.", "changed_orbitals": "An atom's p, d or f electrons moved to other orbitals or atoms between two SCF runs.", "neb_electronic_states": "The barrier may be based on energies from two different electronic states.", "neb_end_point": "The last end point is at least 0.718 eV higher than another geometry on the same side of the energy maximum, so the barrier from this end point is underestimated.", "barrier_in_doubt": "Irregular forces or failed SCFs left it unclear whether the highest-energy image is a first-order saddle point."}, "run_times": ["a first look at one charge, with several r²SCAN relaxations side by side, in our DFT code (97 atoms): 270 s on 16 vCPUs (AMD EPYC).", "a stretch of the search, which is many r²SCAN relaxations and elastic bands, in our DFT code, 5 runs (97 to 301 atoms): 1,071 to 7,178 s each on 16 vCPUs (AMD EPYC).", "r²SCAN single point, in our DFT code, 4 runs (97 atoms): 10 to 15 s each on 16 vCPUs (AMD EPYC).", "r²SCAN single point, at the higher cutoff and on the finer mesh, in our DFT code, 3 runs (301 atoms): 96 to 141 s each on 16 vCPUs (AMD EPYC).", "relaxations in r²SCAN and then in HSE06, in our DFT code (97 atoms): 150 s on 16 vCPUs (AMD EPYC).", "elastic bands in r²SCAN and then in HSE06, with their ends' relaxations, in our DFT code, 2 runs (97 atoms): 1,053 to 1,229 s each on 16 vCPUs (AMD EPYC).", "HSE06 single point, in our DFT code (97 atoms): 105 s on 16 vCPUs (AMD EPYC)."]}